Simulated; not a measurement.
{"formula": "TmAgTe2", "space_group": "P-3m1", "property": "relaxed structure and formation energy", "method": {"name": "r²SCAN+rVV10", "program": "our DFT code", "known_error": "On compounds with a large volume per atom in our tests, it missed measured formation enthalpies by 0.06 eV per atom and volumes by 1.7% on average. Its competing phases and elements may have used any of our builds. Put on one zero, their energies agreed within 0.13 meV per atom in nine of ten, but about one magnetic run in fifty ended in another state."}, "notes": ["A learned potential took the relaxation's first steps, and DFT finished it. No distortion of lower symmetry was looked for, except any that an order of spins or orbitals brings, so the crystal may be unstable against one.", "The values with spin–orbit coupling rest on a further run, with no atom moved. All the others leave it out. In our tests on six compounds, our DFT code and VASP differed by 0.01 eV per atom on average in the coupling's effect on the formation energy.", "The hull is built from a list of measured and predicted phases of these elements, in the same method. Most of those were relaxed by a learned potential and then loosely by DFT, which in a few left the potential's cell as it was.", "Tm is calculated as trivalent, with its 4f electrons held in the core, so their moment and levels are left out. Its PAW file is pslibrary's, regenerated with an added f projector that was set by agreement with VASP.", "Holding 4f in the core leaves false steps in formation energy from one lanthanide to the next. The energy above the hull mostly cancels these steps. A frozen 4f shell overstates the lanthanides' contraction. In our r²SCAN tests against measured cells, insulators' volumes were typically 2% too large with Pr or Nd and 1 to 2% too small with Dy to Tm, against 0.5% too large with Y, La or Lu. Tm's empty 4f level may really lie below the conduction band, and narrow the gap.", "r²SCAN+rVV10 puts Cu's and Ag's filled d levels too high, so such a compound's gap is typically 0.6 to 1.1 eV too narrow, and can close.", "With spin–orbit coupling a gap in r²SCAN+rVV10 is usually too narrow, so it needn't be nearer the real one than the gap without.", "Its values with spin–orbit coupling are our DFT code's without it, plus the changes that VASP finds in r²SCAN, since our DFT code can't add it with our PAW files that hold 4f electrons in the core."], "values": {"formation_energy_eV_per_atom": -1.047, "energy_above_hull_meV_per_atom": 5, "band_gap_eV": 0.85, "gap_is_direct": false, "least_direct_gap_eV": 1.46, "density_g_per_cm3": 7.99, "volume_Å3_per_atom": 27.64, "magnetic_order_without_4f_moments": "none", "formation_energy_with_spin_orbit_eV_per_atom": -1.033, "band_gap_with_spin_orbit_eV": 0.58, "least_direct_gap_with_spin_orbit_eV": 1.29, "dimensions_of_bonding": 3, "is_polar": false, "nearest_neighbours_Å": {"Ag–Te": 3.01, "Tm–Te": 3.04}, "neighbours": {"Ag": "6 Te at 3.01 Å and 2 Tm at 3.47 Å [AgTe₆ octahedron]", "Tm": "6 Te at 3.04 Å and 2 Ag at 3.47 Å [TmTe₆ octahedron]", "Te": "3 Ag at 3.01 Å and 3 Tm at 3.04 Å"}, "lowest_mixture_of_other_formulas": [{"formula": "Tm2Te3", "space_group": "Fddd", "share_of_atoms": 0.625, "formation_energy_eV_per_atom": -1.635, "structure_is_from": "the Materials Project"}, {"formula": "Ag2Te", "space_group": "P2_1/c", "share_of_atoms": 0.375, "formation_energy_eV_per_atom": -0.081, "structure_is_from": "the Materials Project"}], "energy_above_that_mixture_meV_per_atom": 5}, "measured": ["Measured on AgTmTe2 (trigonal, CuScS2 type, P3m1): density 7.93 g/cm³ (X-ray)."], "structure": {"cell": {"a": 4.289, "c": 6.942}, "sites": [["Ag", "1a", 0, 0, 0], ["Tm", "1b", 0, 0, 0.5], ["Te", "2d", "1/3", "2/3", 0.2472]], "relaxed_in": "r²SCAN+rVV10", "before_relaxation": {"source": "a calculated one from the Materials Project", "space_group": "P-3m1", "cell": {"a": 4.32, "c": 6.999}, "sites": [["Ag", "1a", 0, 0, 0], ["Tm", "1b", 0, 0, 0.5], ["Te", "2d", "1/3", "2/3", 0.2486]]}}, "notes_on_the_results": {"notes": ["Through its 6 Te, Ag shares faces with 2 Tm, edges with 6 Ag, and corners with 12 Tm. Through its 6 Te, Tm shares faces with 2 Ag, edges with 6 Tm, and corners with 12 Ag.", "The formation energy is relative to fcc Ag, hcp Tm (taken without spin, though weak 5d moments would lower that metal by about 25 meV per atom in r²SCAN with 4f frozen) and trigonal Te.", "Another structure of this formula, one from the Materials Project in space group P-42_1m, lies 4 meV per atom below the crystal, which counts as a tie, and its volume is about 2% larger.", "The relaxed crystal is itself among the listed phases, one from the Materials Project, and the Materials Project or the COD lists a sample in its space group.", "No moments survive from a start with parallel spins.", "The band gap is indirect, from A to L. The least direct gap lies at L.", "In VASP's r²SCAN, the gap with spin–orbit coupling is 0.59 eV, against 0.87 eV without it. Its band edges weren't searched for again with spin–orbit coupling, so its gap with that may be too wide."]}, "run_times": {"relaxation_and_ground_state": ["Our DFT code, r²SCAN+rVV10 single point, 2 runs (4 atoms): 7 s (108 k-points, spin-polarised) and 7 s (450 k-points) on 4 vCPUs (Intel Xeon).", "Our DFT code, r²SCAN+rVV10 relaxation (4 atoms, 108 k-points, 4 steps): 5 s on 4 vCPUs (AMD EPYC 9R45).", "Our DFT code, r²SCAN+rVV10 single point with band energies, 3 runs (4 atoms, 243 k-points): from 5 s (bands at 15 k-points) to 20 s (bands at 174 k-points) on 4 vCPUs, summing to 31 s."]}}